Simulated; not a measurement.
{"material": "amorphous SiO₂/largely crystalline HfO₂ with an oxide layer of Pb", "family": "dipole layers between amorphous silica and largely crystalline hafnia", "design": {"dopant": "Pb", "codopant": null, "share": 50}, "added_cations_1e14_per_cm2": {"Pb": 7.26}, "method": "Learned potentials made this structure. NEP89 quenched the two films, and PET-MAD relaxed them, and then, with every mass set to 25 u, melted the middle of the stack at 5000 K, held it at 3200 K for 4.5 ps, cooled it to 1400 K in 9 ps and then to 100 K, and relaxed it. r²SCAN at 500 eV (PAW, Γ point, dipole correction) then relaxed it for up to 12 steps, towards 0.12 eV/Å. Atoms tagged 0 stayed where the potentials put them, and those tagged 2 moved as one body. The undoped stacks' and crystalline oxides' values were calculated beforehand in the DFT code, with the same PAW files. A threshold shift is the vacuum step of a blank, which is the same stack with a layer of HfO₂, less this stack's.", "check_against_measurements": "This method missed its check: for six elements, differences between mean shifts were 0.32 V off, where 0.25 was allowed and predicting no change gives 0.44. That supports a large change's direction, and not its size. The other quantities are unchecked. No measured shift was compared for Pb.", "limits": "There is no silicon channel, gate metal or fixed charge, and the layer was put at the interface by hand. The potentials have no explicit long-range electrostatics. PET-MAD's energies favour large dipoles more than r²SCAN's do, so it probably exaggerates differences between layers. The slab's free faces can set its gap. The melt's height is fixed by an assumed volume for each oxide, which the added thickness mostly repeats.", "note": "This is one small glass. Its step scatters from glass to glass by 0.6 to 1.2 V, depending on the layer, so only the mean of many is a prediction. A state's shares are as the DFT code divides it among the atoms, and another division would give other shares.", "zero_of_the_shifts": "The blank only adds HfO₂ to HfO₂, which should shift nothing, yet its vacuum step lies 0.26 ± 0.05 V from that of the stack with no layer, for an unknown cause. So the zero of these shifts is unsure by about that much, and those from the blank were mostly more negative than the measured ones.", "threshold_shift_of_all_cells_V": {"mean": -0.876, "standard_error": 0.071, "cells": 128, "mean_from_the_stack_with_no_layer": -0.611}, "r2SCAN": {"vacuum_step_hafnia_less_silica_eV": -0.327, "slab_gap_eV": 3.339, "highest_filled_state_shares": {"O": 0.95, "Si": 0.0, "Hf": 0.04, "Pb": 0.0}, "lowest_empty_state_shares": {"O": 0.4, "Si": 0.02, "Hf": 0.03, "Pb": 0.55}, "threshold_shift_V": -1.617, "largest_force_left_eV_per_angstrom": 0.067, "dopants": {"Pb": {"effective_coordination_number": 3.41, "oxygen_bond_angstrom": 2.322, "share_of_its_oxygens_on_Si": 0.35, "share_of_its_oxygens_on_Hf": 0.74}}, "Si_O_Si_bridges": 43, "oxygens_on_one_Si": 10, "O_O_bonds": 0}, "structure_from_the_learned_potentials": {"cell_angstrom": [10.5, 10.5, 30.0], "elements": "O O O O O Si Si O Si Si Si Si O O O O O O Si O O O Si O Si Si O Si Si O O O O O O Si O O O O Si O O O O Si Si Si O O O Si Si Si O O O O O O O Si O O O Si O O Si Si O O Hf Hf O Hf Hf O Hf O O O O O Hf O O O O Hf O O Hf Hf Hf Hf Hf O Hf O O Hf Hf O O O O O O O O Hf O O Hf O Hf O O O O O Hf O O Hf O O O O O Hf O O O O Hf O Hf O O O Hf O O O Pb Pb Pb O Pb Pb O O Pb Pb O O Pb O", "tags": "1110001010101101001111000100110001011100111010110101001111011100011100002121211222111211111221211111222121112222222222212111111221222111211212221111111111111111", "positions_angstrom": [[7.208, 0.614, 9.942], [0.895, 8.008, 9.418], [0.121, 8.522, 12.535], [3.056, 2.138, 5.45], [9.836, 2.84, 7.742], [6.588, 8.017, 8.699], [8.862, 3.696, 19.446], [6.633, 6.939, 7.495], [2.521, 8.201, 9.347], [5.746, 5.693, 7.007], [5.819, 5.029, 12.678], [9.728, 3.36, 6.188], [9.336, 9.821, 10.664], [3.045, 8.987, 13.391], [7.892, 8.933, 8.544], [2.71, 10.466, 11.155], [4.562, 0.267, 6.617], [6.863, 2.815, 7.682], [8.238, 6.383, 11.71], [2.61, 2.424, 11.632], [7.67, 2.2, 12.03], [6.246, 7.303, 10.074], [1.737, 2.535, 6.283], [1.404, 1.349, 7.359], [3.181, 6.99, 6.862], [0.208, 6.609, 9.93], [0.522, 5.616, 8.691], [4.098, 9.515, 7.483], [9.87, 9.942, 12.196], [5.119, 9.122, 11.814], [2.936, 9.624, 8.635], [5.341, 8.984, 8.372], [10.031, 4.957, 6.313], [0.45, 0.741, 12.209], [1.696, 6.51, 6.461], [1.655, 1.191, 11.154], [3.071, 7.999, 10.854], [0.987, 6.554, 14.155], [3.284, 7.019, 8.497], [5.412, 4.876, 8.368], [3.451, 9.213, 11.862], [0.782, 1.584, 9.822], [7.235, 5.089, 11.786], [1.871, 3.975, 7.052], [6.053, 5.092, 14.253], [6.883, 3.196, 6.088], [0.273, 6.919, 12.784], [4.064, 2.383, 12.493], [3.531, 8.483, 6.361], [4.753, 3.874, 12.31], [0.426, 2.668, 5.327], [5.904, 7.739, 11.582], [5.512, 3.273, 8.482], [0.095, 1.511, 8.315], [9.093, 6.585, 10.314], [7.412, 7.715, 12.205], [0.893, 6.265, 11.392], [9.321, 6.151, 12.896], [6.562, 4.777, 5.958], [5.211, 1.338, 11.852], [8.784, 10.19, 13.322], [8.461, 10.223, 9.358], [9.449, 0.382, 8.217], [4.343, 6.039, 6.282], [8.344, 2.953, 5.48], [6.533, 1.735, 10.945], [5.828, 2.848, 9.989], [5.114, 6.472, 12.218], [0.892, 5.282, 7.153], [4.426, 1.811, 6.24], [4.299, 2.592, 7.664], [5.72, 2.302, 5.392], [7.39, 1.804, 24.243], [0.56, 8.848, 20.377], [2.137, 0.661, 24.662], [0.725, 5.596, 20.342], [3.889, 1.811, 24.242], [5.433, 9.602, 21.021], [10.334, 2.484, 16.482], [2.134, 5.914, 24.67], [0.387, 3.064, 22.664], [9.137, 8.354, 24.611], [5.564, 4.295, 20.905], [2.842, 5.96, 16.484], [3.734, 8.186, 20.543], [5.642, 0.661, 24.665], [7.868, 4.933, 18.996], [4.291, 7.271, 18.762], [9.366, 6.741, 16.453], [7.113, 8.577, 20.526], [9.808, 7.087, 20.331], [0.384, 5.59, 22.855], [3.885, 7.064, 24.24], [5.769, 5.755, 19.262], [9.138, 9.722, 23.133], [9.051, 0.346, 18.928], [3.793, 3.385, 20.452], [0.52, 0.301, 19.448], [3.241, 7.994, 17.193], [1.977, 7.11, 20.715], [9.135, 5.912, 24.673], [0.386, 1.807, 24.243], [5.638, 9.726, 23.137], [7.192, 7.425, 18.852], [5.637, 5.917, 24.669], [0.495, 5.82, 18.364], [5.859, 5.526, 17.171], [2.298, 8.913, 18.881], [7.39, 0.339, 22.845], [5.636, 3.103, 24.617], [9.138, 3.099, 24.625], [2.136, 9.728, 23.134], [2.134, 8.356, 24.606], [0.386, 8.316, 22.653], [7.388, 7.062, 24.242], [0.386, 0.343, 22.847], [9.137, 4.472, 23.15], [7.396, 3.062, 22.664], [5.633, 8.357, 24.612], [5.613, 7.094, 20.823], [3.888, 8.316, 22.654], [9.284, 2.389, 14.634], [2.318, 0.467, 18.421], [2.135, 4.3, 20.991], [1.418, 1.445, 16.952], [0.807, 5.974, 16.259], [4.104, 4.511, 18.861], [7.392, 8.311, 22.655], [3.886, 5.589, 22.857], [2.287, 9.658, 21.128], [3.89, 0.342, 22.849], [5.637, 4.477, 23.147], [2.139, 3.102, 24.617], [1.379, 8.041, 16.404], [3.5, 10.072, 16.986], [9.641, 8.812, 18.369], [0.385, 7.064, 24.239], [3.499, 1.694, 19.447], [9.041, 6.802, 18.435], [9.136, 0.656, 24.663], [9.112, 9.584, 20.955], [7.389, 5.588, 22.856], [2.134, 4.475, 23.146], [3.889, 3.064, 22.66], [8.278, 2.193, 19.745], [9.105, 0.847, 17.03], [3.37, 6.682, 14.079], [6.653, 6.82, 15.625], [9.987, 9.11, 16.023], [7.186, 10.257, 19.332], [6.364, 1.488, 20.697], [4.194, 4.14, 16.634], [3.765, 1.944, 13.981], [9.85, 3.366, 18.197], [7.49, 1.18, 14.191], [9.723, 3.204, 12.683], [0.67, 4.111, 15.708], [9.614, 4.329, 20.753], [4.373, 10.359, 14.921], [4.544, 7.921, 15.611]]}, "structure_after_r2SCAN": {"cell_angstrom": [10.5, 10.5, 30.0], "elements": "O O O O O Si Si O Si Si Si Si O O O O O O Si O O O Si O Si Si O Si Si O O O O O O Si O O O O Si O O O O Si Si Si O O O Si Si Si O O O O O O O Si O O O Si O O Si Si O O Hf Hf O Hf Hf O Hf O O O O O Hf O O O O Hf O O Hf Hf Hf Hf Hf O Hf O O Hf Hf O O O O O O O O Hf O O Hf O Hf O O O O O Hf O O Hf O O O O O Hf O O O O Hf O Hf O O O Hf O O O Pb Pb Pb O Pb Pb O O Pb Pb O O Pb O", "tags": "1110001010101101001111000100110001011100111010110101001111011100011100002121211222111211111221211111222121112222222222212111111221222111211212221111111111111111", "positions_angstrom": [[7.205, 0.622, 9.936], [0.896, 8.012, 9.408], [0.142, 8.5, 12.47], [3.056, 2.138, 5.45], [9.836, 2.84, 7.742], [6.588, 8.017, 8.699], [8.835, 3.7, 19.351], [6.633, 6.939, 7.495], [2.521, 8.204, 9.351], [5.746, 5.693, 7.007], [5.818, 5.057, 12.657], [9.728, 3.36, 6.188], [9.342, 9.835, 10.653], [3.084, 9.104, 13.357], [7.892, 8.933, 8.544], [2.768, 10.518, 11.078], [4.562, 0.267, 6.617], [6.863, 2.815, 7.682], [8.239, 6.393, 11.683], [2.614, 2.459, 11.617], [7.668, 2.2, 12.027], [6.238, 7.286, 10.056], [1.737, 2.535, 6.283], [1.404, 1.349, 7.359], [3.181, 6.99, 6.862], [0.205, 6.615, 9.917], [0.522, 5.616, 8.691], [4.098, 9.515, 7.483], [9.91, 9.937, 12.175], [5.148, 9.15, 11.745], [2.936, 9.624, 8.635], [5.341, 8.984, 8.372], [10.031, 4.957, 6.313], [0.503, 0.714, 12.176], [1.696, 6.51, 6.461], [1.686, 1.214, 11.127], [3.062, 8.033, 10.861], [0.996, 6.527, 14.1], [3.284, 7.019, 8.497], [5.412, 4.876, 8.368], [3.487, 9.275, 11.824], [0.781, 1.618, 9.813], [7.228, 5.11, 11.754], [1.871, 3.975, 7.052], [6.056, 5.121, 14.227], [6.883, 3.196, 6.088], [0.28, 6.9, 12.742], [4.063, 2.425, 12.486], [3.531, 8.483, 6.361], [4.752, 3.909, 12.282], [0.426, 2.668, 5.327], [5.917, 7.757, 11.558], [5.512, 3.273, 8.482], [0.095, 1.511, 8.315], [9.091, 6.599, 10.286], [7.431, 7.738, 12.163], [0.897, 6.237, 11.357], [9.323, 6.148, 12.86], [6.562, 4.777, 5.958], [5.198, 1.365, 11.85], [8.847, 10.2, 13.316], [8.457, 10.228, 9.359], [9.449, 0.382, 8.217], [4.343, 6.039, 6.282], [8.344, 2.953, 5.48], [6.53, 1.741, 10.952], [5.832, 2.852, 9.984], [5.124, 6.504, 12.203], [0.892, 5.282, 7.153], [4.426, 1.811, 6.24], [4.299, 2.592, 7.664], [5.72, 2.302, 5.392], [7.368, 1.832, 24.136], [0.527, 8.867, 20.295], [2.115, 0.688, 24.555], [0.693, 5.615, 20.284], [3.867, 1.838, 24.136], [5.407, 9.616, 20.905], [10.348, 2.485, 16.412], [2.112, 5.942, 24.563], [0.364, 3.092, 22.557], [9.115, 8.381, 24.505], [5.553, 4.316, 20.798], [2.868, 5.979, 16.394], [3.709, 8.198, 20.456], [5.619, 0.688, 24.559], [7.843, 4.93, 18.893], [4.289, 7.292, 18.673], [9.384, 6.734, 16.366], [7.088, 8.588, 20.419], [9.772, 7.104, 20.239], [0.362, 5.617, 22.749], [3.862, 7.092, 24.133], [5.766, 5.762, 19.175], [9.115, 9.749, 23.026], [9.016, 0.36, 18.817], [3.773, 3.418, 20.354], [0.48, 0.299, 19.353], [3.247, 8.028, 17.126], [1.948, 7.128, 20.624], [9.112, 5.94, 24.566], [0.364, 1.834, 24.136], [5.616, 9.753, 23.03], [7.181, 7.43, 18.747], [5.614, 5.944, 24.562], [0.489, 5.812, 18.296], [5.865, 5.532, 17.079], [2.262, 8.912, 18.781], [7.367, 0.366, 22.738], [5.614, 3.13, 24.51], [9.115, 3.126, 24.518], [2.114, 9.755, 23.027], [2.111, 8.383, 24.499], [0.364, 8.343, 22.546], [7.365, 7.089, 24.135], [0.364, 0.37, 22.74], [9.114, 4.499, 23.044], [7.374, 3.089, 22.557], [5.611, 8.384, 24.505], [5.598, 7.098, 20.736], [3.865, 8.344, 22.547], [9.325, 2.433, 14.549], [2.298, 0.472, 18.375], [2.119, 4.33, 20.882], [1.405, 1.426, 16.888], [0.822, 5.958, 16.215], [4.098, 4.522, 18.752], [7.369, 8.338, 22.549], [3.864, 5.616, 22.75], [2.272, 9.689, 21.009], [3.868, 0.37, 22.743], [5.614, 4.504, 23.041], [2.116, 3.129, 24.51], [1.402, 8.034, 16.296], [3.515, 10.106, 16.946], [9.613, 8.82, 18.253], [0.363, 7.091, 24.132], [3.463, 1.726, 19.377], [9.033, 6.816, 18.348], [9.113, 0.683, 24.556], [9.073, 9.61, 20.841], [7.366, 5.616, 22.749], [2.112, 4.502, 23.039], [3.866, 3.092, 22.554], [8.252, 2.196, 19.648], [9.044, 0.882, 16.909], [3.368, 6.763, 14.04], [6.662, 6.861, 15.589], [10.004, 9.09, 15.936], [7.157, 10.252, 19.202], [6.319, 1.493, 20.58], [4.204, 4.143, 16.533], [3.757, 2.007, 13.976], [9.828, 3.364, 18.107], [7.562, 1.169, 14.254], [9.726, 3.202, 12.586], [0.7, 4.106, 15.652], [9.578, 4.336, 20.656], [4.403, 10.428, 14.908], [4.57, 7.98, 15.553]]}, "run_times": ["melt and quench of 2 cells with the learned potential PET-MAD, 64 runs (160 atoms): 1,930 to 5,071 s each on 4 vCPUs (AMD EPYC, Intel Xeon).", "r²SCAN relaxation, 128 runs (160 atoms): 90 to 915 s each on 16 vCPUs (AMD EPYC, Intel Xeon).", "HSE06 single point, 4 runs (160 atoms): 415 to 471 s each on 16 vCPUs (AMD EPYC)."]}